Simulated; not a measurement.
{"formula": "SrPt4Ge12", "space_group": "Im-3", "property": "electron–phonon coupling and superconductivity", "method": {"name": "Harmonic phonons and their coupling to the electrons by linear response in PBEsol, with spin–orbit coupling, and then the isotropic Eliashberg equations, with an assumed μ* of 0.13, the conventional value (arXiv:cond-mat/9604124), which we take at the phonons' root mean square energy", "program": "dft", "known_error": "In our tests on 11 heavy superconductors it gave 0.4 to 3.4 times the measured transition temperatures, and typically 0.8 times."}, "notes": ["The mesh of phonons stands for a supercell 15 Å wide. The electrons' smearing of 0.4 eV, with which the phonons were calculated, can hide a weak charge-density wave. For the sums over the Fermi surface, the phonons and their coupling were interpolated onto a much denser mesh.", "Our own script gets the gap at 0 K, which is Δ and not 2Δ, from the isotropic transition by Mitrović's fit, the coherence length from that gap, and the penetration depth from λ and the plasma energy, as means over directions for a crystal without defects.", "It's in PBEsol since we don't run r²SCAN's linear response with spin–orbit coupling."], "caution": "Some of these results are doubtful; see the notes after them.", "structure": {"cell": {"a": 8.682}, "sites": [["Sr", "2a", 0, 0, 0], ["Pt", "8c", 0.25, 0.25, 0.25], ["Ge", "24g", 0, 0.1504, 0.3551]], "relaxed_in": "r²SCAN", "starting_structure": "a calculated one from the Materials Cloud three-dimensional crystals database, as copied in the data set Massive Atomic Diversity"}, "values": {"electron_phonon_coupling_lambda": 0.83, "lambda_by_the_element_that_moves": {"Sr": 0.05, "Pt": 0.24, "Ge": 0.54}, "three_lowest_branches_share_of_lambda_percent": 22, "most_strongly_coupled_share_of_the_zone_that_gives_half_of_lambda_percent": 48, "superconducting_temperature_K": 4.8, "superconducting_temperature_at_other_mu_star_K": {"0.10": 6.2, "0.16": 3.6}, "superconducting_temperature_anisotropic_K": 4.9, "superconducting_temperature_by_mcmillans_formula_K": 5.3, "superconducting_temperature_by_allen_and_dynes_formula_K": 5.5, "superconducting_gap_meV": 0.77, "gap_spread_percent": 16, "london_penetration_depth_nm": 83, "coherence_length_nm": 59, "sommerfeld_coefficient_with_phonon_enhancement_mJ_per_K2_per_mol_of_formula_units": 35, "states_of_both_spins_at_fermi_level_per_eV_per_atom": 0.47, "plasma_energy_eV": 3.2, "root_mean_square_fermi_speed_1e6_m_per_s": 0.4, "coupling_weighted_logarithmic_mean_phonon_energy_meV": 11, "coupling_weighted_root_mean_square_phonon_energy_meV": 15, "lambda_times_mean_square_phonon_energy_meV2": 200, "phonon_energy_below_which_half_of_lambda_lies_meV": 12, "highest_phonon_energy_meV": 28}, "measured": ["Measured: Sommerfeld coefficient 2.41 mJ/(K²·mol of atoms) (filled skutterudite, specific heat).", "Measured: electron–phonon coupling constant 0.71 (polycrystal, by McMillan's formula, McMillan formula from Tc and calorimetric Debye temperature).", "Measured: electron–phonon coupling constant 0.7 (polycrystal, by McMillan's formula, McMillan formula from Tc and calorimetric Debye temperature).", "Measured: superconducting temperature 5.1 K (filled skutterudite)."], "ground_state": {"method": "r²SCAN", "program": "dft", "energy_above_hull_meV_per_atom": 21, "magnetic_order": "none"}, "notes_on_the_results": {"notes": ["The values aren't for the structure given, but for the one to which it relaxes again in PBEsol without spin–orbit coupling, where its volume is 1.3% smaller.", "The anisotropic transition temperature is from equations that let the gap vary over the Fermi surface, and follow the density of states away from the Fermi level. At a quarter of that temperature, the middle 90% of the states at the Fermi level have gaps of 0.71 to 0.84 meV, a spread of 16% of their mean.", "With an eighth of the points on the mesh for the Fermi surface, λ comes out within 1%, and the transition 0.1 K lower. The full mesh's density of states is within 3% of the converged one. The phonons' own mesh wasn't refined."]}, "run_times": {"this_property": ["PBEsol single point, 2 runs (17 atoms): 6 s (3×3×3 k-mesh) and 16 s (256 k-points) on 4 vCPUs (AMD EPYC).", "PBEsol relaxation (17 atoms, 5×5×5 k-mesh, 5 steps): 14 s on 4 vCPUs (AMD EPYC).", "PBEsol+SOC DFPT electron–phonon coupling with its ground state, Boltzmann resistivity and Eliashberg equations (17 atoms, 4×4×4 k-mesh, 2×2×2 q-mesh, 12×12×12 fine k- and q-mesh): 49 min on 60 vCPUs (Intel Xeon).", "Together these used 49 vCPU-hours."]}}